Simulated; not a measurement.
{"material": "amorphous Hf₀.₇Sn₀.₃O₂ on Si", "family": "amorphous insulators on silicon, germanium and other cubic channels", "design": {"channel": "Si", "host": "Hf", "guest": "Sn", "share": 0.3, "nitrogen": 0}, "what": "band alignment of amorphous Hf₀.₇Sn₀.₃O₂ and Si(001), as the mean of 10 stacks", "method": "A stack is periodic, with two abrupt interfaces on Si(001), and has no native oxide, interlayer, hydrogen or fixed charge. The insulator has just enough extra anions to take the electrons of the faces' cut bonds. The insulator was melted and quenched between the faces by the learned potential PET-MAD, with every mass set to 25 u, under restraints that keep the channel whole, its back bonds free of anions, the anions apart and the film unpolarised. Then r²SCAN relaxed it for up to about eight steps at one k-point, with the channel's inner planes held, and lined up the two sides by the potentials at their atoms. The insulator's edges are medians over 6 cells of the glass alone, which PET-MAD quenched and r²SCAN relaxed. They are from PBE0 with 1/ε∞ of exact exchange, in one snapshot of PET-MAD's zero-point and 300 K vibrations. The channel's edges are HSE06's at r²SCAN's lattice, with the valence edge raised as spin–orbit coupling raises r²SCAN's. The code is our DFT code, but for the channel's lattice and spin–orbit shift and the glass's ε∞, which are VASP's. The optical permittivity is from r²SCAN in VASP.", "check_against_measurements": {"summary": "This method failed its check, against internal photoemission from one group on 12 channels and photoemission from seven groups on silicon. Between channels, a change in the insulator's conduction edge over the channel's valence edge was 0.68 eV off (root mean square), where 0.5 was allowed and predicting no change gives 0.70. A change of insulator was 0.69 eV off for electrons, against 0.64, and 0.87 for holes, against 0.92. Without silica, both were about twice as far off as predicting no change. Against internal photoemission, the conduction edges of insulators other than silica lay 0.5 eV too low on silicon, on average, and 0.5 eV too high on germanium. Barriers for holes were 0.7 eV too high on average, and Al₂O₃'s and HfO₂'s on silicon 0.9 to 2.3 eV too high. Nine of the alloy channels weren't compared, SiGe among them. The channel's gap, which the barrier for electrons subtracts, is unchecked, as are the density, the permittivity and the bonds.", "properties": {}}, "caveats": ["The potential feels no long-range field, and it sets where the ions near the interface end up, and so the interface's dipole. Melting eight pairs again in r²SCAN moved their mean barriers by up to 0.7 eV, and the standard errors leave that out.", "A stack has a gap if r²SCAN gives it over 0.3 eV at its one k-point. The others are averaged in, and the mean is unsound if they are the majority.", "By our own rule, a cell is partly crystallised if its cations' strongest Bragg peak is over half a perfect crystal's. Glassy ones have 0.15 to 0.4 of it, and some lie between.", "The hybrid's gaps of these glasses can miss those of real films by about 2 eV either way. Silica's is 9.9 eV against a measured 8.9 (Afanas'ev and Stesmans, 2000)."], "against_photoemission": "This very pair wasn't compared. In the check's HfO₂ on Si, the insulator's conduction edge over the channel's valence edge is 0.65 eV below the median of 3 series of measurements (whose values span 0.1 eV), and the barrier for holes is 1.12 eV above the median of 6 series of measurements (whose values span 0.6 eV). In the check's Hf₀.₇Si₀.₃O₂ on Si, the insulator's conduction edge over the channel's valence edge is 0.37 eV below the median of 2 series of measurements (whose values span 0.5 eV), and the barrier for holes is 1.20 eV above the median of 2 series of measurements (whose values span 0.6 eV). In the check's Hf₀.₉Si₀.₁O₂ on Si, the insulator's conduction edge over the channel's valence edge is 0.25 eV below one group's measured value, and the barrier for holes is 0.63 eV above one group's measured value. This design may miss by another amount.", "percent_of_stacks_with_a_gap": 60.0, "channel_gap_ev": 1.117, "values": {"electron_barrier_ev": 1.058, "hole_barrier_ev": 2.794, "insulator_gap_ev": 4.969, "density_g_cm3": 7.95, "optical_permittivity": 3.957}, "standard_errors_of_sampling": {"electron_barrier_ev": 0.236, "hole_barrier_ev": 0.219, "insulator_gap_ev": 0.151, "density_g_cm3": 0.101, "optical_permittivity": 0.04}, "standard_deviation_between_stacks_ev": 0.669, "with_the_glass_edges_from": {"r2scan": {"electron_barrier_ev": 0.584, "hole_barrier_ev": 1.788}, "hse06": {"electron_barrier_ev": 0.905, "hole_barrier_ev": 2.517}, "dielectric_dependent_pbe0_at_rest": {"electron_barrier_ev": 1.273, "hole_barrier_ev": 2.932}}, "partly_crystallised_but_counted_with_the_rest": {"stacks": "0 of 10", "cells_of_the_glass": "1 of 6"}, "definitions": "The barrier for holes is the channel's valence edge less the insulator's, and that for electrons is the insulator's conduction edge less the channel's. By our own rule, the glass's valence edge passes over one filled level for every 20 anions, which in oxides usually puts it 0.2 to 0.7 eV under the highest, and with nitrogen can put it further. Its conduction edge passes over up to as many empty levels that are spread over fewer than ten atoms.", "run_times": ["r²SCAN and HSE06 on the channel's crystal in our DFT code (8 atoms): 26 s on 16 vCPUs (Intel Xeon).", "melt, quench and vibrations of the glass with PET-MAD, 6 runs (102 atoms): 1,607 to 2,035 s each on 4 vCPUs (AMD EPYC).", "r²SCAN relaxation of the glass in our DFT code, 6 runs (102 atoms): 215 to 489 s each on 16 vCPUs (AMD EPYC, Intel Xeon).", "levels of the glass in our DFT code, once with HSE06 and twice with dielectric-dependent PBE0, 6 runs (102 atoms): 404 to 1,233 s each on 16 vCPUs (AMD EPYC, Intel Xeon).", "melt and quench of the insulator on the channel with PET-MAD, 10 runs (215 atoms): 944 to 1,228 s each on 16 vCPUs (AMD EPYC).", "r²SCAN relaxation of the stack in our DFT code, 10 runs (215 atoms): 162 to 614 s each on 16 vCPUs (AMD EPYC, Intel Xeon)."]}